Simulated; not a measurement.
{"formula": "FeIrBr6", "space_group": "P-31c", "property": "electric field gradients and quadrupole couplings", "method": {"name": "r²SCAN+U+rVV10 (U = 2.5 eV on Fe)", "program": "dft", "known_error": "These runs use the DFT code's usual PAW data, as the ground state did."}, "notes": ["The gradients are for atoms at rest. Vzz is the tensor's principal value of largest size. A coupling is the size of eQVzz/h, for the isotope's tabulated quadrupole moment Q (Stone, IAEA, INDC(NDS)-0833, 2021).", "Spin–orbit coupling is left out, which can move the gradients at and beside Ir. In our tests it moved some heavy elements' by next to nothing, and Bi's in Bi₂Se₃ by over half.", "The gradients are those of the magnetic state, whose order, uneven filling of the orbitals or slight distortion can give a site a gradient or an asymmetry that the structure's symmetry forbids. Where it makes a site's atoms differ, the largest is given. An NQR line leaves out the hyperfine field of that order, which would split it.", "The remaining notes are on the crystal's structure and ground state.", "In our tests on five chlorides and bromides, the gap in r²SCAN with a U was up to 1.5 eV too narrow.", "With spin–orbit coupling a gap in r²SCAN+U+rVV10 is usually too narrow, so it needn't be nearer the real one than the gap without.", "r²SCAN+U+rVV10 can choose the wrong magnetic order, or give one to a crystal that really has none."], "values": {"sites": {"Fe": {"Vzz_1e21_V_per_m2": 0.67, "asymmetry": 0.0}, "Ir": {"Vzz_1e21_V_per_m2": 0.53, "asymmetry": 0.0, "Vzz_axis": "along c", "isotope": "191Ir", "quadrupole_coupling_size_MHz": 10.4, "highest_NQR_line_MHz": 5.18}, "Br": {"Vzz_1e21_V_per_m2": -34.8, "asymmetry": 0.79, "isotope": "79Br", "quadrupole_coupling_size_MHz": 260, "highest_NQR_line_MHz": 143}}}, "structure": {"cell": {"a": 6.374, "c": 12.084}, "sites": [["Fe", "2a", 0, 0, 0.25], ["Ir", "2c", "1/3", "2/3", 0.25], ["Br", "12i", 0.0205, 0.3412, 0.1313]], "relaxed_in": "r²SCAN+U+rVV10 (U = 2.5 eV on Fe)", "starting_structure": "a calculated one, made by putting other elements into a structure from the Materials Project or the Crystallography Open Database and relaxing it with the learned potential PET-OMat"}, "ground_state": {"method": "r²SCAN+U+rVV10", "program": "dft", "energy_above_hull_meV_per_atom": 0, "magnetic_order": "antiferromagnetic"}, "notes_on_the_results": {"notes": ["By Löwdin's projections in the DFT code, Ir's d orbitals hold 7.80 electrons, and dxy + dx²−y² − (dxz + dyz)/2 − dz² is +0.01, with z along the axis of Vzz. These counts move charge from anions to cations, so they compare only between sites with like neighbours, and to about 0.03 electron. A positive imbalance makes Vzz more positive, but uneven p orbitals, which aren't counted, often outweigh it.", "The gradient at Ir is less sure than the known error says."]}, "run_times": {"this_property": ["r²SCAN+U+rVV10 single point with electric field gradients (16 atoms, 108 k-points, spin-polarised): 75 s on 4 vCPUs (Intel Xeon).", "r²SCAN+U+rVV10 single point (16 atoms, 108 k-points, spin-polarised): 79 s on 16 vCPUs (Intel Xeon).", "Together these used 26 vCPU-minutes."]}}